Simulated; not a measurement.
{"formula": "La2RuZn", "space_group": "P2_1/m", "property": "relaxed structure and formation energy", "method": {"name": "r²SCAN", "program": "dft", "known_error": "On alloys and other crystals with few anions or none in our tests, it missed measured formation enthalpies by 0.05 eV per atom and volumes by 1.5% on average. Its competing phases and elements may have used any of our builds. Put on one zero, their energies agreed within 0.13 meV per atom in nine of ten, but about one magnetic run in fifty ended in another state."}, "notes": ["A learned potential took the relaxation's first steps, and DFT finished it. No distortion of lower symmetry was looked for, except any that an order of spins or orbitals brings, so the crystal may be unstable against one.", "The hull is built from a list of measured and predicted phases of these elements, in the same method. Most of those were relaxed by a learned potential and then loosely by DFT, which in a few left the potential's cell as it was.", "In our tests the cohesive energies of 22 transition metals missed by 0.4 eV per atom on average, and a compound carries its elements' errors in proportion.", "The states at the Fermi level are averaged over about 0.1 eV.", "A label such as La1 counts that element's sites, in the structure's order.", "The formation energy is relative to double hcp La, hcp Ru and hcp Zn."], "caution": "Some of these results are doubtful; see the notes after them.", "values": {"formation_energy_eV_per_atom": -0.314, "energy_above_hull_meV_per_atom": 68, "cohesive_energy_eV_per_atom": 4.22, "band_gap_eV": 0.0, "states_at_fermi_level_per_eV_per_atom": 0.76, "unenhanced_sommerfeld_coefficient_mJ_per_K2_per_mol_of_atoms": 1.79, "density_g_per_cm3": 7.26, "volume_Å3_per_atom": 25.4, "magnetic_order": "none", "dimensions_of_bonding": 3, "is_polar": false, "nearest_neighbours_Å": {"Ru–Zn": 2.69, "La–Ru": 2.82}, "neighbours": {"La1": "3 Ru (2 at 2.82 and 1 at 3.38 Å), 4 Zn (1 at 3.14, 2 at 3.21 and 1 at 3.40 Å) and 7 La at 3.80 to 4.04 Å", "La2": "4 Ru (2 at 2.97, 1 at 3.22 and 1 at 3.62 Å), 3 Zn (1 at 3.07 and 2 at 3.22 Å) and 9 La at 3.78 to 4.04 Å", "Ru": "2 Zn at 2.69 Å and 7 La at 2.82 to 3.62 Å", "Zn": "2 Ru at 2.69 Å (98° apart) and 7 La at 3.07 to 3.40 Å"}, "lowest_mixture_of_other_formulas": [{"formula": "La5Ru3Zn2", "space_group": "I2_13", "share_of_atoms": 0.781, "formation_energy_eV_per_atom": -0.392, "structure_is_by_analogy": true}, {"formula": "LaZn2", "space_group": "Imma", "share_of_atoms": 0.141, "formation_energy_eV_per_atom": -0.4, "structure_is_from": "the Materials Project"}, {"formula": "La4Ru", "space_group": "I4_1/amd", "share_of_atoms": 0.078, "formation_energy_eV_per_atom": -0.244, "structure_is_from": "Alexandria"}], "energy_above_that_mixture_meV_per_atom": 68}, "structure": {"cell": {"a": 6.233, "b": 4.042, "c": 8.605, "beta": 110.4}, "sites": [["La", "2e", 0.1842, 0.25, 0.4071], ["La", "2e", 0.7288, 0.25, 0.9524], ["Ru", "2e", 0.1105, 0.25, 0.7784], ["Zn", "2e", 0.6472, 0.25, 0.284]], "relaxed_in": "r²SCAN", "before_relaxation": {"source": "a calculated one from the Open Quantum Materials Database", "space_group": "P2_1/m", "cell": {"a": 6.2, "b": 4.094, "c": 8.556, "beta": 110.13}, "sites": [["La", "2e", 0.1854, 0.25, 0.4088], ["La", "2e", 0.7301, 0.25, 0.951], ["Ru", "2e", 0.1133, 0.25, 0.7804], ["Zn", "2e", 0.6432, 0.25, 0.2847]]}}, "notes_on_the_results": {"notes": ["In a separate calculation of its elastic constants at 0 K, a strain lowered the structure's energy, so it came out mechanically unstable. These values are for it undistorted.", "Learned potentials relaxed some other structures of this formula and put them higher, and DFT didn't calculate them. The nearest is in space group Fm-3m, and is estimated to lie about 95 meV per atom higher.", "The relaxed crystal is itself among the listed phases, one from OQMD.", "No lower state came from starting with parallel or opposed spins."]}, "run_times": {"relaxation_and_ground_state": ["The learned potential PET-MAD, first guess at the structure, which DFT may not use (8 atoms): 12 s on 4 vCPUs (AMD EPYC).", "r²SCAN single point, 9 runs (8 atoms): from 13 s (168 k-points, light settings) to 51 s (168 k-points, spin-polarised, light settings) on 4 vCPUs (AMD EPYC), summing to 4.4 min.", "r²SCAN single point, 3 runs: from 11 s (8 atoms, 420 k-points) to 31 s (16 atoms, 84 k-points, spin-polarised, light settings) on 16 vCPUs (AMD EPYC), summing to 61 s.", "r²SCAN relaxation (8 atoms, 200 k-points, 7 steps): 15 s on 16 vCPUs (AMD EPYC).", "r²SCAN single point with band energies (8 atoms, 240 k-points, bands at 324 k-points): 20 s on 16 vCPUs (AMD EPYC).", "Together these used 44 vCPU-minutes."]}}